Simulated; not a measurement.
{"formula": "TlMnPuBr6", "space_group": "P-31c", "property": "orbital make-up of the electronic states", "method": {"name": "r²SCAN+U (U = 1.7 eV on Mn and 1 eV on Pu), with Löwdin's projections of the states", "program": "dft", "known_error": "We haven't tested it with a U on an f shell, and without a U another choice of orbitals often changes a share by 10 to 60% of itself, and typically moves a centre by 0.1 eV, or by 0.3 for an early metal's d and 0.7 for a metal's p."}, "notes": ["The DFT code projects the states on free atoms' orbitals, made orthogonal by Löwdin's method, and our own script averages over energy, so counts and shares are approximate.", "A shell's centre is the mean energy of the middle 80% of its filled states, over all its element's atoms, and its marks are the means around their 10% and 90% points. Its count includes its share of the bonds, so a formally empty shell has one too.", "Energies are from the valence-band top, and states are counted down to −12 eV, or −17 for Tl 6s, Tl 6p, Pu 6d and Br 4p. A shell may have gaps between its marks, so its centre is a mean and needn't be a level. Weight in a distant band can pull a mark far out, and the centre too.", "The U lowers the filled states of the shell that it acts on and raises the empty ones, so these figures depend on its size.", "In reality the 5f states of Pu are much changed by spin–orbit coupling and by correlation, which are left out, so their figures are only a rough guide.", "The shares of the highest filled and the lowest empty state are means over any states that are degenerate with them. Those within 0.3 eV can differ, since a flatter band nearby can outweigh that state.", "The rest of the states lies in shells that aren't named, such as most elements' outer s, or in no orbital, as between the atoms. Most metals' empty p shells aren't projected on, so their neighbours' counts and shares take in part of that weight.", "The d shell of Pu is wide enough to take in part of the neighbours' states, so its weight in the filled states can be too high.", "These states are calculated without spin–orbit coupling, which would split Br 4p and Tl 6p.", "The remaining notes are on the crystal's structure and ground state.", "In our tests on five chlorides and bromides, the gap in r²SCAN with a U was up to 1.5 eV too narrow.", "With spin–orbit coupling a gap in r²SCAN+U is usually too narrow, so it needn't be nearer the real one than the gap without.", "r²SCAN+U can choose the wrong magnetic order, or give one to a crystal that really has none."], "caution": "The crystal's structure or ground state is in some doubt; see the notes after the results.", "structure": {"cell": {"a": 7.262, "c": 14.254}, "sites": [["Tl", "2b", 0, 0, 0], ["Mn", "2c", "1/3", "2/3", 0.25], ["Pu", "2d", "2/3", "1/3", 0.25], ["Br", "12i", 0.0186, 0.3771, 0.1384]], "relaxed_in": "r²SCAN+U (U = 1.7 eV on Mn and 1 eV on Pu)", "starting_structure": "a calculated one from the Alexandria database"}, "values": {"filled_shells": {"Tl 6s": {"electrons_per_atom": 2.0, "centre_eV": -3.71, "lower_mark_eV": -4.8, "upper_mark_eV": -0.8}, "Tl 6p": {"electrons_per_atom": 0.7, "centre_eV": null, "lower_mark_eV": null, "upper_mark_eV": -1.3}, "Mn 3d": {"electrons_per_atom": 5.2, "centre_eV": -3.46, "lower_mark_eV": -4.1, "upper_mark_eV": -1.3}, "Pu 6d": {"electrons_per_atom": 1.8, "centre_eV": null, "lower_mark_eV": null, "upper_mark_eV": -1.5}, "Pu 5f": {"electrons_per_atom": 5.2, "centre_eV": -0.57, "lower_mark_eV": -1.9, "upper_mark_eV": 0.0}, "Br 4p": {"electrons_per_atom": 5.4, "centre_eV": -2.04, "lower_mark_eV": -3.5, "upper_mark_eV": -1.0}}, "shares_within_0.3_eV_of_the_valence_band_top_percent": {"Pu 5f": 84, "Br 4p": 14, "Tl 6s": 1, "the rest": 1}, "shares_within_0.3_eV_of_the_conduction_band_bottom_percent": {"Pu 5f": 92, "Br 4p": 6, "the rest": 1}, "shares_of_the_highest_filled_state_percent": {"Pu 5f": 97, "Br 4p": 2, "the rest": 1}, "shares_of_the_lowest_empty_state_percent": {"Pu 5f": 93, "Br 4p": 4, "Mn 3d": 1, "Pu 6d": 1, "the rest": 1}}, "ground_state": {"method": "r²SCAN+U", "program": "dft", "energy_above_hull_meV_per_atom": 29, "magnetic_order": "antiferromagnetic"}, "notes_on_the_results": {"notes": ["Part of Tl 6p lies far down, among the s bands, which pull its lower mark down to −14.2 eV, and can pull its centre too, which comes out at −4.35 eV, so neither is given as a value.", "Part of Pu 6d lies far down, among the s bands, which pull its lower mark down to −14.3 eV, and can pull its centre too, which comes out at −4.72 eV, so neither is given as a value.", "The remaining notes are on the crystal's structure and ground state.", "The ground state's moments on plutonium are the spins alone, without the orbital moments that spin–orbit coupling brings. The real moments on plutonium, and their order, may be quite different, or they may vanish.", "An order of the f orbitals strains the crystal by up to 0.2% and shifts atoms by up to 0.02 Å, which is averaged out in the structure that is given.", "The electrons with a U may settle in several states, and this is the lowest that a search found in this cell."]}, "run_times": {"this_property": ["r²SCAN+U single point with density of states (18 atoms, 48 k-points, 324-point k-mesh for the density of states, spin-polarised): 6.2 min on 16 vCPUs (Intel Xeon)."]}}